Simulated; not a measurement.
{"formula": "Cs4AuICl2", "space_group": "I4/mmm", "property": "refractive index and optical absorption", "method": {"name": "r²SCAN+rVV10 by independent particles, moved to HSE06's gap, without excitons, local fields, phonons or spin–orbit coupling", "program": "dft", "known_error": "In our tests on 54 crystals with direct gaps over 1.2 eV, it missed the refractive index measured below the gap by 3% on average, while Abbe numbers were about a quarter too high, and absorption near the edge was often only half the measured."}, "notes": ["If p, d or f levels of Au and I form a band edge, spin–orbit coupling mixes them, which can shrink the spread between polarisations.", "The onsets share the error of HSE06's gap. In our tests on 150 semiconductors to which it gave 1 to 4 eV, HSE06 missed the measured gap by 0.3 eV on average, and was up to about 1 eV too narrow in ionic ones.", "Coordinates of k are in the reciprocal axes of the conventional cell.", "The remaining notes are on the crystal's structure and ground state.", "In our tests on compounds of Rh, Ir, Pd, Pt or Au with oxygen or a halogen, the gap in r²SCAN+rVV10 was typically 30 to 50% narrower than HSE06's, which may itself be too wide.", "With spin–orbit coupling a gap in r²SCAN+rVV10 is usually too narrow, so it needn't be nearer the real one than the gap without."], "caution": "Some of these results are doubtful; see the notes after them.", "values": {"refractive_index_at_long_wavelengths": 1.76, "electronic_permittivity": 3.09, "refractive_index_at_589_nm": 1.82, "refractive_index_at_589_nm_by_polarisation": {"across c": 1.82, "along c": 1.81}, "birefringence_at_long_wavelengths": 0.007, "birefringence_at_589_nm": 0.016, "abbe_number": 16, "onset_of_direct_absorption_at_1_per_μm_eV": 3.91, "onset_above_band_gap_eV": 0.0, "onset_of_direct_absorption_at_10_per_μm_eV": 3.96, "direct_absorption_at_589_nm_per_μm": 0, "efficiency_of_an_ideal_solar_cell_0.5_μm_thick_by_direct_absorption_percent": 0.1}, "structure": {"cell": {"a": 7.22, "c": 14.357}, "sites": [["Cs", "4c", 0, 0.5, 0], ["Cs", "4e", 0, 0, 0.2408], ["Au", "2a", 0, 0, 0], ["I", "2b", 0, 0, 0.5], ["Cl", "4d", 0, 0.5, 0.25]], "relaxed_in": "r²SCAN+rVV10", "starting_structure": "a calculated one from the Alexandria database"}, "ground_state": {"method": "r²SCAN+rVV10", "program": "dft", "energy_above_hull_meV_per_atom": 90, "magnetic_order": "none"}, "notes_on_the_results": {"notes": ["Every transition is moved up by 0.28 eV, which makes the least direct gap 3.91 eV, as in HSE06. That is also its band gap.", "The transition across r²SCAN+rVV10's least direct gap, at the zone-boundary point k = (0.5, 0.5, 0.5), is allowed: its Kane energy 2|p|²/m is 4.71 eV, as a mean over polarisations (7.1 across c and 0.00 along c). That is summed over the 2 transitions within about 0.03 eV of the lowest.", "Some polarisation reaches 1 per μm at 3.91 eV, and at 4.21 eV all of them do, a spread of 0.30 eV. By axis, it is first reached at 3.91 eV across c and 4.21 eV along c.", "Up to 11 eV, the mean ε₂, smoothed by 0.1 eV, has peaks of 2.9 at 4.3 eV, 2.6 at 5.8 eV, 3.0 at 8.2 eV and 2.2 at 10.1 eV.", "Spin–orbit coupling, which is left out, narrows the least direct gap by 0.23 eV, and may move the onsets by as much."]}, "run_times": {"this_property": ["HSE06 single point with band energies (8 atoms, 16 k-points, bands at 2 k-points): 6 s on 16 vCPUs (AMD EPYC).", "r²SCAN+rVV10 single point with independent-particle optics (8 atoms, 75 k-points, 105 bands, k·p interpolation between the k-points): 72 s on 4 vCPUs (Intel Xeon).", "r²SCAN+rVV10 single point with independent-particle optics (8 atoms, 75 k-points, 1 k-point for the optics, 28 empty bands): 43 s on 4 vCPUs (Intel Xeon).", "Together these used 9.3 vCPU-minutes."]}}